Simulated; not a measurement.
{"formula": "C18H12N6O4Zn", "space_group": "C2", "property": "Seebeck coefficient against doping and temperature", "of": {"carriers": "electrons"}, "method": {"name": "Boltzmann equation at a constant relaxation time, on r²SCAN's bands with spin–orbit coupling and without rVV10", "program": "The DFT code and BoltzTraP2 26.3.1", "known_error": "In our only tests with gaps over 1 eV in r²SCAN, on three oxides and TiCoSb, whose gaps reach 2.2 eV, it fell short of all 14 measured coefficients, typically by a third. Our checks add no k-points between the lines that a note describes, so a value can occasionally be off by several times what they show, above all where many bands cross near an edge, as in a supercell."}, "notes": ["Each mass is that of one parabolic band with as many electrons and the same conductivity or Seebeck coefficient.", "The values without an axis are for grains of all orientations side by side. In so low a symmetry the axes are the conductivity's principal ones, which are found anew at each doping and temperature.", "While one sign of carrier conducts, the coefficient depends on how the relaxation time changes with energy, and not on its length. The second set of values has scattering in proportion to the density of states, which in doped crystals missed measurements by more, nearly always falling short, and sometimes had the wrong sign.", "The highest power factor is sought among the dopings of 10¹⁷ to 10²¹ per cm³ that give the coefficient the carriers' own sign, and leave the Fermi level within 0.5 eV of the gap.", "Doping only moves the Fermi level in the static crystal's bands, which is crude at 10²¹ per cm³. Phonon drag and polarons are left out, and whether the crystal can be so doped or so heated isn't calculated.", "The remaining notes are on the crystal's structure and ground state.", "The gap in r²SCAN+rVV10 is typically 20 to 30% too narrow, by our tests."], "caution": "Some of these results are doubtful; see the notes after them.", "structure": {"cell": {"a": 13.06, "b": 7.882, "c": 8.172, "beta": 94.35}, "sites": [["Zn", "2a", 0, -0.001, 0], ["C", "4c", 0.0907, 0.2446, 0.2424], ["C", "4c", 0.0887, 0.8967, 0.7168], ["C", "4c", 0.1166, 0.5906, 0.6458], ["C", "4c", 0.1183, 0.7614, 0.6012], ["C", "4c", 0.1314, 0.4655, 0.5309], ["C", "4c", 0.1404, 0.8066, 0.4428], ["C", "4c", 0.1469, 0.5144, 0.3709], ["C", "4c", 0.1545, 0.6835, 0.326], ["C", "4c", 0.1964, 0.3883, 0.1051], ["O", "4c", 0.0603, 0.8422, 0.8549], ["O", "4c", 0.0907, 0.0477, 0.6753], ["N", "4c", 0.1036, 0.1636, 0.1051], ["N", "4c", 0.148, 0.3874, 0.2479], ["N", "4c", 0.1714, 0.2539, 0.0174], ["H", "4c", 0.0385, 0.2057, 0.3318], ["H", "4c", 0.1013, 0.5569, 0.7701], ["H", "4c", 0.13, 0.3324, 0.5646], ["H", "4c", 0.1422, 0.9398, 0.4114], ["H", "4c", 0.1674, 0.7179, 0.2008], ["H", "4c", 0.2483, 0.4878, 0.0736]], "relaxed_in": "r²SCAN+rVV10", "starting_structure": "a measured one from the Crystallography Open Database"}, "values": {"net_doping_per_cm3": [1e+18, 1e+19, 1e+20, 1e+21], "seebeck_coefficient_microvolt_per_K": {"300 K": [-705, -507, -308, -106], "600 K": [-748, -549, -350, -148], "900 K": [-769, -570, -372, -169]}, "seebeck_coefficient_with_scattering_by_density_of_states_microvolt_per_K": {"300 K": [-676, -477, -279, -83], "600 K": [-736, -538, -339, -141], "900 K": [-769, -570, -372, -173]}, "seebeck_coefficient_by_axis_microvolt_per_K": {"best conducting": {"300 K": [-710, -512, -313, -110], "600 K": [-750, -551, -352, -149], "900 K": [-769, -570, -371, -168]}, "second": {"300 K": [-697, -498, -301, -109], "600 K": [-747, -549, -350, -150], "900 K": [-772, -574, -375, -175]}, "third": {"300 K": [-708, -509, -309, -93], "600 K": [-745, -547, -348, -143], "900 K": [-764, -565, -366, -160]}}, "conductivity_over_relaxation_time_1e18_per_ohm_m_s": {"300 K": [0.0032, 0.031, 0.31, 2.5], "600 K": [0.0018, 0.018, 0.18, 1.5], "900 K": [0.0012, 0.012, 0.12, 1.1]}, "conductivity_over_relaxation_time_by_axis_1e18_per_ohm_m_s": {"best conducting": {"300 K": [0.0042, 0.042, 0.41, 3.4], "600 K": [0.0025, 0.025, 0.24, 2.1], "900 K": [0.0017, 0.017, 0.17, 1.5]}, "second": {"300 K": [0.0032, 0.032, 0.31, 2.5], "600 K": [0.0018, 0.018, 0.18, 1.5], "900 K": [0.0012, 0.012, 0.12, 1.1]}, "third": {"300 K": [0.002, 0.02, 0.2, 1.5], "600 K": [0.0012, 0.012, 0.11, 0.9], "900 K": [0.00078, 0.0078, 0.077, 0.64]}}, "fermi_level_above_the_conduction_band_bottom_eV": {"300 K": [-0.16, -0.1, -0.04, 0.03], "600 K": [-0.38, -0.26, -0.14, -0.01], "900 K": [-0.6, -0.42, -0.24, -0.05]}, "conductivity_mass_in_electron_masses": {"300 K": [8.9, 8.9, 9.1, 11], "600 K": [16, 16, 16, 19], "900 K": [23, 23, 23, 26]}, "seebeck_mass_in_electron_masses": {"300 K": [5.2, 5.1, 5.1, 3.9], "600 K": [3.6, 3.6, 3.5, 3.0], "900 K": [2.8, 2.8, 2.8, 2.4]}, "highest_power_factor_over_relaxation_time_1e10_W_per_m_K2_s": {"300 K": 4.1, "600 K": 3.6, "900 K": 3.2}, "doping_at_that_power_factor_per_cm3": {"300 K": 4e+20, "600 K": 6e+20, "900 K": 7e+20}, "seebeck_coefficient_at_that_power_factor_microvolt_per_K": {"300 K": -195, "600 K": -200, "900 K": -200}, "gap_of_these_bands_eV": 3.63}, "ground_state": {"method": "r²SCAN+rVV10", "program": "dft", "energy_above_hull_meV_per_atom": 240, "magnetic_order": "none"}, "notes_on_the_results": {"notes": ["The electrons are so heavy that they may hop rather than move in bands, which the calculation assumes.", "The bands have a gap of 3.63 eV, against a gap of 3.63 eV without spin–orbit coupling.", "Within 0.3 eV of their bottom, the conduction bands have minima at the zone-boundary point k = (1, 0, −0.5) (one valley) and at the zone-boundary point k = (0.5, 0.5, −0.5) (one valley, 0.14 eV higher). Here k is in the reciprocal axes of the conventional cell. Valleys with a barrier of under 15 meV between them count as one. Where two bands cross, the interpolation can make the crossing look like a valley.", "The sums count the calculated bands' states within 1.2 eV of the band edges, with BoltzTraP2's limit on the Fermi function's argument (fd._FD_XMAX) set to 60. For the second set, our script finds the mean squared velocity at each energy in bins of 0.005 meV, on up to eight randomly shifted k-meshes.", "BoltzTraP2 interpolated the bands from 145 k-points that symmetry leaves distinct, and misses further points near the edges by about 1 meV. The crystal's lattice planes lie up to 8.1 Å apart, so each k-point near a band edge was put on a line of 12 across the zone, at right angles to those planes. As a check, the sums were repeated with lines of half as many, and with a Fourier series that is smoother from one line to the next, each time with other random shifts. That changes the given tables of Seebeck coefficients and conductivities by 1% or less, with a coefficient's size taken as at least 86 μV/K and at most 500.", "The remaining notes are on the crystal's structure and ground state.", "Its volume ends 5% smaller than in the measured structure from which it began. The calculation leaves out thermal and zero-point expansion."]}, "run_times": {"this_property": ["r²SCAN single point (41 atoms, 24 k-points): 23 s on 4 vCPUs (AMD EPYC).", "r²SCAN single point (41 atoms, 90 k-points): 21 s on 16 vCPUs (AMD EPYC).", "r²SCAN single point with band energies, 2 runs (41 atoms, 24 k-points): 12 s (bands at 21 k-points) and 20 s (bands at 43 k-points) on 16 vCPUs (AMD EPYC).", "r²SCAN+SOC single point with band energies, 2 runs (41 atoms, 24 k-points): 49 s (bands at 30 k-points) and 58 s (bands at 46 k-points) on 16 vCPUs (Intel Xeon).", "r²SCAN+SOC single point with band energies (41 atoms, 24 k-points, bands at 107 k-points): 2.5 min on 16 vCPUs (Intel Xeon).", "BoltzTraP2, band interpolation and Boltzmann transport, 3 runs (41 atoms, 30 bands): from 31 s (75 irreducible k-points) to 36 s (145 irreducible k-points) on 4 vCPUs (Intel Xeon), summing to 98 s.", "BoltzTraP2, band interpolation and search for valleys (41 atoms, 30 bands, 44 irreducible k-points): 2 s on 4 vCPUs (Intel Xeon).", "Together these used 91 vCPU-minutes."]}}